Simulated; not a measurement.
{"formula": "K2GeAs2", "space_group": "Ibam", "property": "point defect", "of": {"defect": "Sb on Ge's site"}, "method": {"name": "r²SCAN+rVV10 supercell at one k-point, searched from several starting structures in PBEsol, corrected for its size, and set against HSE06's band edges", "program": "VASP 6.6.1, with our DFT code for the band edges and the permittivity, and pydefect 0.10.1 for the correction"}, "notes": ["Charges from +1 to −1 were calculated, in a supercell of 50 atoms whose images lie 12.3 Å apart. There, at one mean-value k-point, away from Γ, VASP relaxed eleven defect structures with PBEsol, and then, with r²SCAN+rVV10, the best at each charge that the defect held. A relaxation stops, often at its first step in the second functional, once it is predicted to gain under 4 meV more in the first or 8 meV in the second, and that gain is counted. One that runs out of steps may have up to 50 meV left. The size correction (after Kumagai and Oba) uses a static permittivity of 7.2 to 16.5 by axis.", "Only the nearest neighbours are listed, so longer bonds may be left out."], "caution": "The crystal's structure or ground state is in some doubt; see the notes after the results.", "structure": {"cell": {"a": 6.957, "b": 13.291, "c": 6.528}, "sites": [["K", "8j", 0.1662, 0.3575, 0], ["Ge", "4a", 0, 0, 0.25], ["As", "8j", 0.1736, 0.1039, 0]], "relaxed_in": "r²SCAN+rVV10", "starting_structure": "a measured one from the Crystallography Open Database"}, "values": {"host_band_gap_eV": 1.57, "stable_charges": [1, 0, -1], "transition_levels": [{"charges": "+1/0", "above_valence_band_eV": 0.7, "below_conduction_band_eV": 0.88}, {"charges": "0/-1", "above_valence_band_eV": 1.21, "below_conduction_band_eV": 0.37}], "formation_energy_with_fermi_level_at_valence_band_top_eV": {"+1": 0.36, "0": 1.05, "-1": 2.26}, "formation_energy_with_fermi_level_in_mid_gap_eV": 1.05, "growth_for_these_energies": {"favours_the_defect": "most", "chemical_potentials_from_elements_at_0_K_eV": {"Sb": -0.16, "Ge": -0.15}, "in_equilibrium_with": ["solid K₂Ge₃As₃", "solid K₂As₃ (structure by analogy)", "solid KSb from the Materials Project"]}, "unpaired_electrons": {"+1": 0, "0": 1, "-1": 0}, "capture_of_a_carrier": {"charge_before": 1, "captures": "electron", "zero_phonon_line_eV": 0.88, "relaxation_energy_eV": 0.29, "mean_phonon_energy_meV": 22, "huang_rhys_factor": 13.3, "classical_barrier_to_nonradiative_capture_eV": 0.29, "emission_peak_if_radiative_eV": 0.58, "emission_width_at_300_K_eV": 0.3}}, "ground_state": {"method": "r²SCAN+rVV10", "program": "our DFT code", "energy_above_hull_meV_per_atom": 0, "magnetic_order": "none"}, "notes_on_the_results": {"notes": ["Aligned by the mean electrostatic potential, HSE06's valence-band top lies 0.23 eV below r²SCAN+rVV10's, and its conduction-band bottom 0.26 eV above r²SCAN+rVV10's, whose gap is 1.09 eV with the supercell's settings. Unless it is said below, a deep level stays put while those edges move, so its depth changes by that edge's shift.", "At a charge of +1, it has 4 As at 2.58 Å, where Ge had 4 As at 2.46 Å. At a charge of 0, with one unpaired electron and 74% of the atoms' spin on four As and one Sb, it has 4 As at 2.66 Å, where Ge had 4 As at 2.46 Å. At a charge of −1, it has 4 As at 2.74 to 2.78 Å and 2 Ge at 3.31 Å, where Ge had 4 As at 2.46 Å and 2 Ge at 3.26 Å.", "At a charge of +1 the defect can capture an electron from the conduction-band bottom, which frees 0.88 eV. The atoms then move, by 2.0 amu^½ Å in mass-weighted distance, and give 0.29 eV to phonons, so the emission peaks at 0.58 eV. Of that relaxation, 0.11 eV is the correction for the cell's size, mostly for the ions' polarisation beyond it. The motion and its forces are only those within the cell. By the forces that set off that motion, the phonons' mean energy is 22 meV, and so the Huang–Rhys factor is 13. That makes the band 0.19 eV wide at half its height in the cold, and 0.30 eV at 300 K. The two states' parabolas cross 0.29 eV up, which is the classical barrier to capture without light. Any error in HSE06's gap passes into these energies. Stiff modes rule the phonons' mean energy, so the Huang–Rhys factor is a lower bound. In our tests in GaN, this method's emission peaks were 0.15 to 0.9 eV too low.", "The remaining notes are on the crystal's structure and ground state.", "At its size, the gap in r²SCAN+rVV10 is typically 20 to 40% too narrow, by our tests, and can be under half the real one."], "on_the_method": {"known_error": "Twenty donors' levels were 0.15 eV from measured ones on average, but the seven deeper than 0.1 eV were 0.4 off and the worst 1.4; formation energies were 0.5 eV off for Schottky and Frenkel pairs, nearly all in halides, and a like calculation of neutral oxygen vacancies was 0.8 eV off."}}, "run_times": {"this_property": ["Our DFT code, r²SCAN single point, 2 runs (10 atoms): 6 s (32 k-points) and 16 s (128 k-points) on 4 vCPUs (AMD EPYC).", "Our DFT code, r²SCAN single point with band energies, 3 runs (10 atoms, 32 k-points): from 12 s (bands at 17 k-points) to 22 s (bands at 61 k-points) on 4 vCPUs (AMD EPYC), summing to 46 s.", "Our DFT code, HSE06 single point with band energies (10 atoms, 48 k-points, bands at 2 k-points): 22 min on 16 vCPUs (Intel Xeon).", "Our DFT code, r²SCAN single point with band energies (10 atoms, 75 k-points, bands at 4 k-points): 14 s on 4 vCPUs (Intel Xeon).", "Our DFT code, r²SCAN DFPT Γ-point phonons, permittivity and Born charges with their ground state (10 atoms, 75 k-points, further k-points of its own for the field's response): 53 s on 16 vCPUs (Intel Xeon).", "pydefect, finite-size charge corrections, 11 runs: 2 s each on 4 vCPUs (Intel Xeon), summing to 22 s.", "Its runs, timed or not, include those on the perfect crystal, and any on an element, but not those behind its hull of competing phases."]}}